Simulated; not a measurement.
{"formula": "Y2GeRuO8", "space_group": "C2", "property": "piezoelectric response", "method": {"name": "r²SCAN, from the Berry phases and stresses of strained cells, the Born charges and the vibrations at Γ, at 0 K", "program": "dft", "known_error": "In our tests of r²SCAN on three crystals like wurtzite, d₃₃ was 2 to 20% from the measured one, and a soft crystal's coefficients, or those whose electrons' and atoms' parts largely cancel, can be much further off; none of those tests was on a magnet."}, "notes": ["The coefficients are the independent ones of one domain, in Voigt's notation, with x along a and y in the plane of a and b. e is for a held strain, and d for a free crystal. Both change sign in the inverted crystal.", "The remaining notes are on the crystal's structure and ground state.", "r²SCAN can choose the wrong magnetic order, or give one to a crystal that really has none."], "caution": "Some of these results are doubtful; see the notes after them.", "structure": {"cell": {"a": 6.92, "b": 11.075, "c": 4.92, "beta": 131.24}, "sites": [["Y", "2a", 0, 0, 0], ["Y", "2b", 0, 0.2653, 0.5], ["Ge", "2a", 0, 0.5118, 0], ["Ru", "2b", 0, 0.724, 0.5], ["O", "4c", 0.1434, 0.8337, 0.4064], ["O", "4c", 0.1571, 0.4247, 0.9], ["O", "4c", 0.2183, 0.5976, 0.4112], ["O", "4c", 0.2259, 0.1712, 0.0533]], "relaxed_in": "r²SCAN", "starting_structure": "a guess, made by putting other elements into another crystal's structure, and relaxing or resizing it with learned potentials"}, "values": {"largest_longitudinal_e_C_per_m2": null, "largest_longitudinal_d_pC_per_N": null, "largest_shear_d_pC_per_N": null, "size_of_hydrostatic_d_pC_per_N": null, "largest_longitudinal_g_mV_m_per_N": null, "largest_thickness_coupling_k2_percent": null, "largest_shear_thickness_coupling_k2_percent": null, "largest_clamped_film_e31f_C_per_m2": null, "largest_harvesting_figure_GPa": null, "e_C_per_m2": null, "d_pC_per_N": null}, "ground_state": {"method": "r²SCAN", "program": "dft", "energy_above_hull_meV_per_atom": 18, "magnetic_order": "antiferromagnetic"}, "notes_on_the_results": {"notes": ["Those differ slightly, which adds to the error of any difference between the runs, and can by itself fail a check.", "No reliable coefficients were found. With the atoms free, the lowest eigenvalue of the elastic constants, which counts a shear's constant twice, is −64.4 GPa, and still −37.5 GPa with the vibrations and strains stiffened by their likely error, so in this method the structure is mechanically unstable. The lowest eigenvalue belongs to a strain in the proportions ε₄ = −0.3, ε₆ = 1, with x along a and y in the plane of a and b. What the strained cells gave in r²SCAN follows. Those numbers are for a cell that is held in this shape, and don't count as results. Elastic constants, with the atoms free and no field: C₁₁ = 302, C₁₂ = 91.7, C₁₃ = 110, C₂₂ = 235, C₂₃ = 117, C₃₃ = 285, C₄₄ = 58.7, C₅₅ = 68.9, C₆₆ = −22.7, C₁₅ = 17.2, C₂₅ = −2.3, C₃₅ = −13.5 and C₄₆ = 29.4 GPa. Piezoelectric stress coefficients, with x along a and y in the plane of a and b: e₁₄ = −2.98, e₁₆ = 7.21, e₂₁ = 0.46, e₂₂ = 0.54, e₂₃ = −0.15, e₂₅ = −0.01, e₃₄ = 0.85 and e₃₆ = −2.07 C/m².", "The remaining notes are on the crystal's structure and ground state.", "Without a U, the gap in r²SCAN of a compound with moments on an open d shell can be several times too narrow.", "The ground state leaves out spin–orbit coupling, which is strong on Ru, and can change or remove the moments, and with them the order and any gap."]}, "run_times": {"this_property": ["r²SCAN finite-difference Γ-point phonons with their ground state (24 atoms, 144 k-points, spin-polarised): 53 min on 16 vCPUs (Intel Xeon).", "r²SCAN single point with Berry-phase polarisation, 46 runs (24 atoms, spin-polarised): from 31 s to 3.8 min (both of those: 180 k-points) on 16 vCPUs, summing to 56 min.", "HSE06 single point (24 atoms, 32 k-points, spin-polarised): 1.8 min on 16 vCPUs (Intel Xeon).", "HSE06 DFPT permittivity and Born charges with their ground state (24 atoms, 32 k-points, further k-points of its own for the field's response, spin-polarised): 6.9 min on 32 vCPUs (AMD EPYC).", "r²SCAN finite-difference Γ-point phonons with their ground state (24 atoms, 540 k-points, spin-polarised): 4.0 h on 16 vCPUs (Intel Xeon).", "Together these used 97 vCPU-hours."]}}